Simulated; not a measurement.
{"formula": "BaGaTaO5", "space_group": "C2/c", "property": "refractive index and optical absorption", "method": {"name": "r²SCAN by independent particles, moved to HSE06's gap, without excitons, local fields, phonons or spin–orbit coupling", "program": "dft", "known_error": "In our tests on 54 crystals with direct gaps over 1.2 eV, it missed the refractive index measured below the gap by 3% on average, while Abbe numbers were about a quarter too high, and absorption near the edge was often only half the measured."}, "notes": ["The onsets share the error of HSE06's gap. In our tests on 35 oxides of early transition metals to which it gave over 4 eV, HSE06's gap was always wider than the measured one, mostly an edge of absorption, by 1.0 eV on average.", "The remaining notes are on the crystal's structure and ground state.", "In a wide-gap oxide of Ti, V, Nb, Ta, Mo or W, the gap in r²SCAN is typically 0 to 15% below the measured edge of absorption, by our tests."], "values": {"refractive_index_at_long_wavelengths": 1.94, "electronic_permittivity": 3.77, "refractive_index_at_589_nm": 1.98, "refractive_index_at_589_nm_by_polarisation": {"along a": 1.97, "along b": 1.98, "perpendicular to the ab plane": 1.99}, "birefringence_at_long_wavelengths": 0.026, "birefringence_at_589_nm": 0.029, "abbe_number": 35, "onset_of_direct_absorption_at_1_per_μm_eV": 5.38, "onset_above_band_gap_eV": 0.34, "onset_of_direct_absorption_at_10_per_μm_eV": 5.8, "direct_absorption_at_589_nm_per_μm": 0, "efficiency_of_an_ideal_solar_cell_0.5_μm_thick_by_direct_absorption_percent": 0.0}, "structure": {"cell": {"a": 7.081, "b": 9.457, "c": 7.555, "beta": 113.88}, "sites": [["Ba", "4e", 0, 0.3316, 0.25], ["Ga", "4e", 0, 0.6895, 0.25], ["Ta", "4a", 0, 0, 0], ["O", "4e", 0, 0.0544, 0.25], ["O", "8f", 0.0888, 0.1967, 0.599], ["O", "8f", 0.2074, 0.4324, 0.9063]], "relaxed_in": "r²SCAN", "starting_structure": "a calculated one from the Alexandria database"}, "ground_state": {"method": "r²SCAN", "program": "dft", "energy_above_hull_meV_per_atom": 19, "magnetic_order": "none"}, "notes_on_the_results": {"notes": ["Every transition is moved up by 1.07 eV, which makes the least direct gap 5.11 eV, as in HSE06. The band gap in HSE06 is 5.03 eV, and without phonons nothing is absorbed between the two.", "The transition across r²SCAN's least direct gap, at Γ, is forbidden or nearly so: its Kane energy 2|p|²/m is under 0.01 eV. The first transition at that point whose mean Kane energy is 1 eV or more lies 0.95 eV higher.", "Some polarisation reaches 1 per μm at 5.28 eV, and at 5.53 eV all of them do, a spread of 0.25 eV. The first polarisation lies at 56° from a and the last at 22° from a, 79° apart.", "Up to 12 eV, the mean ε₂, smoothed, has a peak of 6.1 at 6.5 eV."]}, "run_times": {"this_property": ["HSE06 single point with band energies (16 atoms, 24 k-points, bands at 3 k-points): 25 s on 16 vCPUs (AMD EPYC).", "r²SCAN single point with independent-particle optics, 2 runs (16 atoms, 84 k-points): 27 s (1 k-point for the optics, 49 empty bands) and 7.6 min (70 empty bands) on 4 vCPUs (AMD EPYC).", "Together these used 39 vCPU-minutes."]}}